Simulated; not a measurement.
{"formula": "MnNi2Cu", "space_group": "I-4m2", "property": "plasma frequency and Fermi velocity", "method": {"name": "r²SCAN", "program": "The DFT code and BoltzTraP2 26.3.1", "known_error": "In our tests on 28 metals, its plasma frequencies missed the measured ones by 13% in the median and were mostly too high, most of all in the magnets Fe and FeSn, at 1.7 and 2.6 times the measured."}, "notes": ["BoltzTraP2 interpolated the bands from 500 irreducible k-points. The sums over the Fermi surface are at 300 K, without spin–orbit coupling. The plasma frequency is Drude's, unscreened. All electrons are taken to have one mean free path λ, which isn't calculated. Correlations that make electrons heavier are left out.", "These are the figures of the magnetic order that is given, and can change much with that order.", "The remaining notes are on the crystal's structure and ground state.", "r²SCAN can give a metal moments that are too large, or that the real one lacks, and can choose the wrong order."], "caution": "The crystal's structure or ground state is in some doubt; see the notes after the results.", "structure": {"cell": {"a": 3.537, "c": 7.307}, "sites": [["Mn", "2a", 0, 0, 0], ["Ni", "2b", 0, 0, 0.5], ["Ni", "2c", 0, 0.5, 0.25], ["Cu", "2d", 0, 0.5, 0.75]], "relaxed_in": "r²SCAN", "starting_structure": "a calculated one from the Alexandria database"}, "values": {"plasma_frequency_eV": 3.77, "rms_fermi_velocity_1e5_m_per_s": 2.7, "resistivity_times_mean_free_path_1e-16_ohm_m2": 11.9, "lowest_plasma_frequency_eV": 2.97, "highest_plasma_frequency_eV": 4.11, "resistivity_times_mean_free_path_along_best_axis_1e-16_ohm_m2": 10.7, "resistivity_times_mean_free_path_along_worst_axis_1e-16_ohm_m2": 15.4, "spin_polarisation_of_current_percent": 12}, "ground_state": {"method": "r²SCAN", "program": "dft", "energy_above_hull_meV_per_atom": 77, "magnetic_order": "ferrimagnetic"}, "notes_on_the_results": {"notes": ["The plasma frequency is 4.11 eV in the ab plane and 2.97 along c, with a root mean square of 3.77.", "The resistivity times λ is 10.7 × 10⁻¹⁶ Ω m² in the ab plane and 15.4 along c, with a harmonic mean of 11.9.", "The mean plasma frequency is 2.82 eV for the majority spin and 2.50 eV for the minority spin, which add in squares. In these sums the two spins have 0.22 and 0.63 states per eV and atom, with root-mean-square velocities of 4.01 and 2.07 × 10⁵ m/s. With one relaxation time, the current's spin polarisation is 12%, in favour of the majority spin.", "The remaining notes are on the crystal's structure and ground state.", "Another structure of this formula, one from Alexandria in space group P4/mmm, lies 35 meV per atom below the crystal."]}, "run_times": {"this_property": ["r²SCAN single point with band energies, 5 runs (8 atoms, 968 k-points, spin-polarised): from 32 s (bands at 90 k-points) to 71 s (bands at 320 k-points) on 16 vCPUs (Intel Xeon), summing to 4.1 min.", "BoltzTraP2, band interpolation and Boltzmann transport, 3 runs (8 atoms, 17 bands): from 11 s (90 irreducible k-points) to 15 s (216 irreducible k-points) on 4 vCPUs (AMD EPYC), summing to 39 s.", "Together these used 68 vCPU-minutes."]}}